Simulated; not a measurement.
{"formula": "V0.75Pd0.25F3", "space_group": "C2/c", "property": "random alloy", "of": {"alloy": "V1-xPdxF3", "x": 0.25}, "method": {"name": "r²SCAN+U (U = 1 eV on V) on a special quasirandom cell of 64 atoms, at 0 K and without the entropy of mixing", "program": "The DFT code, and icet 4.0 for the arrangement", "known_error": "We have no test on such alloys, and in our tests on eight alloys of two metals, the mixing energy missed the measured or fitted one by 17 meV per atom on average, and by 48 in Cu–Au."}, "notes": ["r²SCAN+U can choose the wrong magnetic order for an end member, or give one to a crystal that really has none.", "The cell holds only 4 Pd atoms, so it is a rough stand-in for a random alloy.", "The distances are means over each shared site's 6 nearest atoms.", "The formation energy is relative to V's fitted energy, fcc Pd (ferromagnetic in r²SCAN, unlike the real metal; the moments lower that metal by about 10 meV per Pd atom) and F₂'s fitted energy."], "caution": "Some of these results are doubtful; see the notes after them.", "structure": {"cell": {"a": 8.807, "b": 5.07, "c": 5.442, "beta": 122.7}, "sites": [[{"V": 0.75, "Pd": 0.25}, "4c", 0.25, 0.25, 0], ["F", "4e", 0, 0.6233, 0.25], ["F", "8f", 0.1857, 0.0606, 0.2495]], "relaxed_in": "r²SCAN+U", "starting_structure": "one between the relaxed VF3 and PdF3, both begun in the structure of VF3, which is a measured one from the Crystallography Open Database"}, "values": {"mixing_energy_meV_per_atom": -8.8, "interaction_parameter_eV_per_shared_site": -0.188, "formation_energy_eV_per_atom": -2.778, "net_spin_moment_μB_per_atom": null, "mean_sizes_of_spin_moments_in_atomic_spheres_μB": {"V": 1.31, "Pd": 1.21}, "density_g_per_cm3": 3.96, "volume_Å3_per_atom": 12.78, "volume_above_vegards_law_percent": 1.1, "mean_nearest_neighbour_distances_Å": {"V–F": 1.92, "Pd–F": 2.12}}, "ground_state": {"method": "r²SCAN+U", "program": "dft", "energy_above_hull_meV_per_atom": 29}, "notes_on_the_results": {"notes": ["The cell has no gap in r²SCAN+U, so HSE06 wasn't run.", "Among measured and predicted phases the hull is of another form of VF3 (R-3c) and PdVF6 (P-1), and lies 38 meV per atom below the end members in this structure, from which the mixing energy is taken.", "The mixing energy takes the end members on the cell's own k-points, and would be −8.8 meV per atom with them on their usual meshes. In our tests on small cells of metals, the k-points left errors of up to 4 meV per atom in the mixing energy.", "The cell's spins were started in the antiferromagnetic order that was found for VF3, with its ions' orbitals filled as in the end members. No other start was tried, so a lower state may exist, and a real alloy's spins may be disordered. The mixing energy is taken from each end member's own lowest state, which for PdF3 is antiferromagnetic.", "The cell comes out as a metal with its U, which suits insulators: a U favours moments, and an order of charges or orbitals that would open a gap can be missed.", "The structure is the supercell's average, in VF3's symmetry, and the atoms lie up to 0.26 Å from its sites. A learned potential took the relaxation's first steps, and DFT finished it.", "The cell's net moment of 0.06 μB per atom doesn't count as a value, since it may depend on this one arrangement, and on how its spins were started."]}, "run_times": {"this_property": ["r²SCAN+U single point, 23 runs: from 5 s (8 atoms, 6×6×6 k-mesh, light settings) to 19 s (16 atoms, 60 k-points, spin-polarised, light settings) on 4 vCPUs, summing to 3.7 min.", "r²SCAN+U single point, 11 runs (spin-polarised): from 7 s (16 atoms, 108 k-points, light settings) to 32 s (32 atoms, 96 k-points) on 16 vCPUs (AMD EPYC), summing to 2.3 min.", "r²SCAN+U single point (32 atoms, 128 k-points, spin-polarised): 5 s on one H100 GPU.", "r²SCAN+U search for the lowest filling of the orbitals, 3 runs (spin-polarised, light settings): from 25 s (8 atoms, 3×3×3 k-mesh) to 45 s (16 atoms, 18 k-points) on 4 vCPUs, summing to 1.7 min.", "r²SCAN+U relaxation (8 atoms, 196 k-points, spin-polarised, 8 steps): 57 s on 4 vCPUs (AMD EPYC 7R43).", "r²SCAN+U relaxation, 5 runs (spin-polarised): from 8 s (8 atoms, 384 k-points, 2 steps) to 89 s (32 atoms, 3×3×3 k-mesh, 19 steps) on 16 vCPUs (AMD EPYC), summing to 2.7 min.", "r²SCAN+U single point with band energies, 2 runs (16 atoms, 256 k-points, spin-polarised): 11 s (bands at 20 k-points) and 17 s (bands at 120 k-points) on 16 vCPUs (AMD EPYC).", "The learned potential PET-MAD, first guess at the structure, which DFT may not use (16 atoms): 14 s on 4 vCPUs (AMD EPYC).", "r²SCAN single point, 3 runs (16 atoms): from 14 s (140 k-points, light settings) to 19 s (60 k-points, spin-polarised) on 4 vCPUs (AMD EPYC), summing to 51 s.", "r²SCAN single point, 36 runs (spin-polarised): from 6 s (16 atoms, 140 k-points, light settings) to 58 s (32 atoms, 250 k-points) on 16 vCPUs (AMD EPYC), summing to 9.2 min.", "r²SCAN relaxation, 10 runs (spin-polarised): from 9 s (16 atoms, 90 k-points, 2 steps) to 1.7 min (32 atoms, 108 k-points, 13 steps) on 16 vCPUs (AMD EPYC), summing to 6.0 min.", "r²SCAN single point with band energies, 2 runs (16 atoms, 200 k-points, spin-polarised): 17 s (bands at 21 k-points) and 29 s (bands at 133 k-points) on 16 vCPUs (AMD EPYC).", "The learned potential PET-OMat, relaxations of the shaken end members, with the choice of their supercell (64 atoms): 37 s on 4 vCPUs (AMD EPYC).", "icet and the learned potential PET-OMat, search for a special quasirandom structure, and its relaxation to start DFT from (64 atoms): 47 s on 4 vCPUs (AMD EPYC).", "r²SCAN+U relaxation, unconverged, 2 runs (64 atoms, 3×3×3 k-mesh, spin-polarised, 6 steps): 7.9 to 10 min each on 16 vCPUs (AMD EPYC).", "r²SCAN+U relaxation, unconverged (64 atoms, 3×3×3 k-mesh, spin-polarised, 6 steps): 60 min on 16 vCPUs (AMD EPYC).", "r²SCAN+U relaxation (64 atoms, 3×3×3 k-mesh, spin-polarised, 3 steps): 3.8 min on 16 vCPUs (AMD EPYC).", "r²SCAN+U single point, 3 runs (spin-polarised): from 20 s (16 atoms, 500 k-points) to 13 min (64 atoms, 5×5×5 k-mesh) on 16 vCPUs (AMD EPYC), summing to 18 min.", "r²SCAN+U single point with band energies, 5 runs (64 atoms, 5×5×5 k-mesh, spin-polarised): from 14 min (bands at 15 k-points) to 21 min (bands at 200 k-points) on 16 vCPUs (AMD EPYC), summing to 78 min.", "Together these used 54 vCPU-hours and 5 s of an H100.", "Its runs, timed or not, include those on its pure end members."]}}